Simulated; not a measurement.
{"material": "amorphous SiO₂/largely crystalline HfO₂ with an oxide layer of 75% Al and 25% Y", "family": "dipole layers between amorphous silica and largely crystalline hafnia", "design": {"dopant": "Al", "codopant": "Y", "share": 25}, "added_cations_1e14_per_cm2": {"Al": 5.44, "Y": 1.81}, "method": "Learned potentials made this structure. NEP89 quenched the two films, and PET-MAD relaxed them, and then, with every mass set to 25 u, melted the middle of the stack at 5000 K, held it at 3200 K for 4.5 ps, cooled it to 1400 K in 9 ps and then to 100 K, and relaxed it. r²SCAN at 500 eV (PAW, Γ point, dipole correction) then relaxed it for up to 12 steps, towards 0.12 eV/Å. Atoms tagged 0 stayed where the potentials put them, and those tagged 2 moved as one body. The undoped stacks' and crystalline oxides' values were calculated beforehand in the DFT code, with the same PAW files. A threshold shift is the vacuum step of a blank, which is the same stack with a layer of HfO₂, less this stack's.", "check_against_measurements": "This method missed its check: for six elements, differences between mean shifts were 0.32 V off, where 0.25 was allowed and predicting no change gives 0.44. That supports a large change's direction, and not its size. The other quantities are unchecked. Measured with Al alone, in other stacks: +40 mV for each 10¹⁴/cm² (Suarez-Segovia et al., IEEE Electron Device Letters), and +0.12 V for 0.56 nm of its oxide (Zheng et al., IEEE Transactions on Electron Devices, 2022). Measured with Y alone, in other stacks: −0.14 V for 0.1 nm of its oxide, and −0.22 V for 0.7 nm (Zheng et al., IEEE Transactions on Electron Devices, 2022).", "limits": "There is no silicon channel, gate metal or fixed charge, and the layer was put at the interface by hand. The potentials have no explicit long-range electrostatics. PET-MAD's energies favour large dipoles more than r²SCAN's do, so it probably exaggerates differences between layers. The slab's free faces can set its gap. The melt's height is fixed by an assumed volume for each oxide, which the added thickness mostly repeats.", "note": "This is one small glass. Its step scatters from glass to glass by 0.6 to 1.2 V, depending on the layer, so only the mean of many is a prediction. A state's shares are as the DFT code divides it among the atoms, and another division would give other shares.", "zero_of_the_shifts": "The blank only adds HfO₂ to HfO₂, which should shift nothing, yet its vacuum step lies 0.26 ± 0.05 V from that of the stack with no layer, for an unknown cause. So the zero of these shifts is unsure by about that much, and those from the blank were mostly more negative than the measured ones. This layer's mean shift is negative from the blank and positive from the stack with no layer, so the calculation doesn't show which way it moves a threshold.", "threshold_shift_of_all_cells_V": {"mean": -0.074, "standard_error": 0.081, "cells": 128, "mean_from_the_stack_with_no_layer": 0.19}, "r2SCAN": {"vacuum_step_hafnia_less_silica_eV": -2.813, "slab_gap_eV": 3.183, "highest_filled_state_shares": {"Si": 0.02, "O": 0.96, "Hf": 0.0, "Al": 0.01, "Y": 0.01}, "lowest_empty_state_shares": {"Si": 0.0, "O": 0.43, "Hf": 0.57, "Al": 0.0, "Y": 0.0}, "threshold_shift_V": 0.972, "largest_force_left_eV_per_angstrom": 0.105, "dopants": {"Al": {"effective_coordination_number": 3.94, "oxygen_bond_angstrom": 1.765, "share_of_its_oxygens_on_Si": 0.45, "share_of_its_oxygens_on_Hf": 0.6}, "Y": {"effective_coordination_number": 5.99, "oxygen_bond_angstrom": 2.316, "share_of_its_oxygens_on_Si": 0.36, "share_of_its_oxygens_on_Hf": 0.71}}, "Si_O_Si_bridges": 42, "oxygens_on_one_Si": 12, "O_O_bonds": 0}, "structure_from_the_learned_potentials": {"cell_angstrom": [10.5, 10.5, 29.0], "elements": "Si O O O O Si Si O O O Si O Si O O Si Si O Si Si O O O O O O O Si O O Si O O O O O O O Si O Si Si O O Si O Si O O O O Si O O O O Si O O O Si O O Si O O Si O O Si Si Si O O O O Hf O O Hf Hf O O O O O Hf O O O O O Hf O O O Hf O O O O O O Hf O O Hf Hf Hf O O O O O Hf O O Hf Hf Hf O O Hf O O Hf O O O O Hf Hf O O Hf O Hf O Hf Hf O Hf Hf O O O Al Al O O Al Y Al O Y Al O O O O O Al O O", "tags": "11111010010010001101010101001101001111001001101010010010000111100101101111211121121112111212112221221111212212122111111222222121212211222212222211111111111111111111", "positions_angstrom": [[10.216, 0.528, 12.22], [6.782, 9.393, 12.565], [2.768, 8.462, 10.872], [9.421, 6.512, 13.675], [0.579, 4.738, 12.7], [1.683, 9.349, 6.039], [9.117, 6.921, 9.751], [3.358, 4.165, 8.634], [4.925, 0.256, 5.796], [8.283, 8.15, 10.442], [9.61, 0.079, 6.223], [5.833, 0.377, 8.263], [3.412, 1.957, 11.443], [0.012, 7.313, 8.915], [5.95, 8.423, 5.467], [5.747, 9.278, 8.533], [8.267, 1.657, 10.108], [2.025, 2.804, 11.655], [7.364, 8.308, 6.311], [7.112, 3.677, 12.16], [2.105, 6.207, 7.882], [8.594, 4.158, 12.768], [8.967, 1.576, 6.045], [1.067, 10.154, 12.259], [4.511, 8.769, 7.588], [5.341, 8.749, 10.0], [7.072, 8.589, 7.894], [4.584, 9.181, 5.994], [7.618, 0.167, 10.298], [3.359, 0.36, 11.66], [1.116, 0.447, 8.344], [4.494, 2.553, 12.407], [8.209, 4.13, 6.735], [3.106, 8.949, 5.316], [6.769, 2.716, 13.44], [3.188, 5.045, 12.568], [7.387, 2.792, 10.844], [6.549, 8.706, 15.121], [8.014, 2.541, 6.967], [8.266, 6.064, 8.636], [7.887, 9.441, 11.367], [0.682, 6.831, 7.51], [0.907, 7.991, 6.432], [9.16, 9.836, 12.265], [6.682, 10.063, 14.082], [1.533, 2.036, 8.329], [0.642, 0.925, 15.101], [8.243, 2.182, 8.539], [1.648, 5.11, 10.376], [2.145, 10.183, 7.351], [6.48, 2.259, 6.559], [2.178, 9.916, 11.13], [10.131, 0.107, 7.78], [10.202, 5.732, 6.854], [10.365, 1.352, 13.654], [7.892, 6.78, 6.142], [8.597, 5.654, 7.086], [3.987, 2.076, 7.369], [8.492, 9.428, 5.903], [9.443, 5.956, 11.007], [1.915, 4.431, 11.853], [3.882, 6.448, 9.768], [9.705, 1.522, 10.984], [5.31, 1.259, 7.0], [0.48, 10.253, 5.345], [3.761, 1.998, 9.877], [3.064, 2.584, 8.567], [1.367, 10.383, 9.806], [4.783, 7.316, 12.127], [2.675, 5.5, 9.202], [4.226, 7.74, 10.701], [9.631, 5.424, 12.516], [3.701, 0.014, 19.892], [4.584, 2.86, 15.317], [1.962, 9.284, 21.871], [8.929, 9.663, 17.747], [7.407, 8.26, 17.01], [6.134, 4.882, 11.935], [8.961, 9.284, 21.869], [3.637, 9.348, 17.889], [1.828, 6.635, 19.534], [3.712, 8.957, 23.683], [3.932, 7.943, 19.481], [1.558, 5.24, 18.05], [2.158, 7.804, 17.814], [1.958, 1.311, 21.669], [8.907, 3.422, 19.737], [0.166, 5.294, 20.176], [3.415, 5.369, 20.0], [5.461, 4.032, 21.869], [7.768, 1.957, 19.078], [8.962, 4.035, 21.872], [3.404, 4.208, 18.385], [5.758, 9.178, 18.044], [3.711, 1.264, 23.623], [0.21, 6.517, 23.634], [3.713, 10.396, 22.153], [7.39, 3.774, 16.001], [7.212, 6.515, 23.629], [1.962, 4.035, 21.868], [0.008, 7.69, 19.091], [7.087, 10.08, 20.097], [7.85, 0.486, 14.675], [5.794, 8.317, 19.896], [0.214, 3.706, 23.682], [7.425, 7.498, 19.025], [5.461, 7.811, 23.259], [0.21, 10.398, 22.154], [5.66, 4.527, 16.121], [7.21, 3.706, 23.684], [0.192, 0.039, 20.091], [0.21, 8.959, 23.682], [8.959, 1.312, 21.672], [1.732, 10.271, 17.955], [0.367, 3.691, 17.197], [3.731, 5.433, 16.71], [2.213, 1.209, 15.04], [8.844, 0.254, 19.354], [9.045, 6.35, 19.404], [8.961, 7.812, 23.26], [8.962, 6.563, 21.675], [3.713, 6.515, 23.631], [5.461, 2.56, 23.259], [5.459, 1.31, 21.673], [0.211, 1.265, 23.626], [1.883, 1.178, 19.427], [7.21, 8.957, 23.684], [1.095, 7.152, 15.697], [5.459, 6.558, 21.676], [9.252, 4.645, 18.199], [8.961, 2.56, 23.258], [1.96, 7.812, 23.263], [0.119, 2.462, 19.074], [7.594, 4.953, 20.104], [0.212, 5.15, 22.16], [5.462, 9.282, 21.867], [3.712, 5.149, 22.158], [7.212, 1.264, 23.63], [0.339, 8.693, 17.094], [7.212, 5.147, 22.157], [1.96, 6.563, 21.678], [1.962, 2.56, 23.255], [7.213, 10.398, 22.156], [3.711, 3.706, 23.683], [5.27, 0.332, 14.187], [3.895, 8.105, 16.047], [5.203, 2.022, 13.857], [4.793, 5.68, 12.7], [0.325, 9.914, 15.563], [4.192, 0.79, 17.338], [2.68, 6.805, 16.389], [5.3, 1.619, 19.161], [10.068, 6.344, 15.268], [5.269, 3.602, 17.965], [8.593, 2.614, 14.71], [5.333, 7.387, 15.287], [9.203, 7.379, 16.535], [2.284, 2.833, 17.24], [3.362, 2.578, 19.616], [5.205, 5.862, 14.436], [6.325, 6.622, 16.613], [3.364, 1.845, 16.164], [10.256, 4.641, 15.618], [10.35, 1.977, 16.119]]}, "structure_after_r2SCAN": {"cell_angstrom": [10.5, 10.5, 29.0], "elements": "Si O O O O Si Si O O O Si O Si O O Si Si O Si Si O O O O O O O Si O O Si O O O O O O O Si O Si Si O O Si O Si O O O O Si O O O O Si O O O Si O O Si O O Si O O Si Si Si O O O O Hf O O Hf Hf O O O O O Hf O O O O O Hf O O O Hf O O O O O O Hf O O Hf Hf Hf O O O O O Hf O O Hf Hf Hf O O Hf O O Hf O O O O Hf Hf O O Hf O Hf O Hf Hf O Hf Hf O O O Al Al O O Al Y Al O Y Al O O O O O Al O O", "tags": "11111010010010001101010101001101001111001001101010010010000111100101101111211121121112111212112221221111212212122111111222222121212211222212222211111111111111111111", "positions_angstrom": [[10.148, 0.39, 12.145], [6.661, 9.363, 12.48], [2.808, 8.452, 10.869], [9.259, 6.401, 13.712], [0.535, 4.773, 12.699], [1.683, 9.349, 6.039], [9.115, 6.911, 9.738], [3.358, 4.165, 8.634], [4.925, 0.256, 5.796], [8.239, 8.11, 10.413], [9.61, 0.079, 6.223], [5.833, 0.377, 8.263], [3.305, 1.958, 11.439], [0.012, 7.313, 8.915], [5.95, 8.423, 5.467], [5.747, 9.278, 8.533], [8.243, 1.581, 10.058], [1.93, 2.822, 11.622], [7.364, 8.308, 6.311], [7.075, 3.606, 12.09], [2.105, 6.207, 7.882], [8.561, 4.078, 12.688], [8.967, 1.576, 6.045], [0.941, 9.926, 12.186], [4.511, 8.769, 7.588], [5.361, 8.726, 10.004], [7.072, 8.589, 7.894], [4.584, 9.181, 5.994], [7.572, 0.102, 10.232], [3.199, 0.381, 11.744], [1.116, 0.447, 8.344], [4.394, 2.561, 12.397], [8.209, 4.13, 6.735], [3.106, 8.949, 5.316], [6.711, 2.657, 13.375], [3.136, 5.037, 12.522], [7.345, 2.676, 10.82], [6.504, 8.603, 14.996], [8.014, 2.541, 6.967], [8.266, 6.064, 8.636], [7.794, 9.388, 11.31], [0.682, 6.831, 7.51], [0.907, 7.991, 6.432], [9.024, 9.779, 12.268], [6.602, 9.994, 14.005], [1.533, 2.036, 8.329], [0.587, 0.741, 14.989], [8.243, 2.182, 8.539], [1.608, 5.128, 10.347], [2.145, 10.183, 7.351], [6.48, 2.259, 6.559], [2.133, 9.863, 11.122], [10.131, 0.107, 7.78], [10.202, 5.732, 6.854], [10.332, 1.225, 13.564], [7.892, 6.78, 6.142], [8.597, 5.654, 7.086], [3.987, 2.076, 7.369], [8.492, 9.428, 5.903], [9.414, 5.954, 11.009], [1.845, 4.448, 11.819], [3.896, 6.418, 9.785], [9.679, 1.406, 10.921], [5.31, 1.259, 7.0], [0.48, 10.253, 5.345], [3.714, 1.964, 9.89], [3.064, 2.584, 8.567], [1.371, 10.365, 9.796], [4.793, 7.26, 12.128], [2.675, 5.5, 9.202], [4.25, 7.717, 10.7], [9.557, 5.386, 12.5], [3.669, -0.129, 19.718], [4.514, 2.749, 15.255], [1.939, 9.208, 21.67], [8.925, 9.532, 17.598], [7.358, 8.173, 16.88], [6.102, 4.804, 11.813], [8.937, 9.208, 21.668], [3.629, 9.165, 17.707], [1.783, 6.466, 19.35], [3.689, 8.882, 23.482], [3.95, 7.815, 19.294], [1.514, 5.02, 17.917], [2.158, 7.616, 17.653], [1.934, 1.235, 21.468], [8.859, 3.342, 19.58], [0.075, 5.165, 19.967], [3.408, 5.249, 19.824], [5.438, 3.956, 21.668], [7.695, 1.889, 18.935], [8.939, 3.96, 21.672], [3.387, 4.033, 18.26], [5.747, 9.07, 17.87], [3.688, 1.189, 23.422], [0.187, 6.441, 23.433], [3.69, 10.32, 21.952], [7.375, 3.674, 15.896], [7.188, 6.44, 23.428], [1.939, 3.959, 21.667], [0.031, 7.567, 18.963], [7.093, 10.02, 19.894], [7.771, 0.4, 14.62], [5.786, 8.225, 19.739], [0.191, 3.63, 23.482], [7.394, 7.401, 18.877], [5.438, 7.735, 23.058], [0.187, 10.322, 21.953], [5.645, 4.415, 16.014], [7.187, 3.63, 23.484], [0.203, -0.093, 19.895], [0.187, 8.883, 23.481], [8.936, 1.236, 21.472], [1.715, 10.074, 17.765], [0.338, 3.48, 17.058], [3.673, 5.27, 16.578], [2.157, 1.042, 14.938], [8.877, 0.232, 19.146], [9.026, 6.233, 18.994], [8.937, 7.736, 23.059], [8.939, 6.487, 21.474], [3.689, 6.439, 23.43], [5.437, 2.484, 23.058], [5.436, 1.235, 21.472], [0.188, 1.189, 23.425], [1.896, 1.044, 19.195], [7.186, 8.881, 23.483], [1.007, 6.962, 15.612], [5.436, 6.483, 21.475], [9.226, 4.439, 17.971], [8.938, 2.484, 23.058], [1.937, 7.737, 23.062], [-0.017, 2.224, 18.883], [7.592, 4.896, 19.88], [0.188, 5.074, 21.959], [5.439, 9.206, 21.666], [3.689, 5.073, 21.957], [7.189, 1.188, 23.429], [0.336, 8.547, 16.986], [7.189, 5.072, 21.956], [1.937, 6.487, 21.477], [1.938, 2.484, 23.054], [7.189, 10.322, 21.955], [3.688, 3.63, 23.482], [5.195, 0.271, 14.137], [3.858, 7.94, 15.862], [5.15, 1.957, 13.784], [4.768, 5.586, 12.59], [0.271, 9.718, 15.413], [4.159, 0.621, 17.204], [2.645, 6.641, 16.207], [5.315, 1.468, 18.999], [9.983, 6.128, 15.254], [5.252, 3.473, 17.849], [8.564, 2.509, 14.603], [5.32, 7.254, 15.117], [9.154, 7.074, 16.659], [2.238, 2.555, 17.213], [3.368, 2.428, 19.504], [5.2, 5.703, 14.322], [6.299, 6.52, 16.473], [3.329, 1.662, 16.039], [10.222, 4.412, 15.473], [10.297, 1.766, 16.027]]}, "run_times": ["melt and quench of 2 cells with the learned potential PET-MAD, 64 runs (164 atoms): 2,008 to 5,995 s each on 4 vCPUs (AMD EPYC, Intel Xeon).", "r²SCAN relaxation, 128 runs (164 atoms): 88 to 833 s each on 16 vCPUs (AMD EPYC, Intel Xeon).", "HSE06 single point, 4 runs (164 atoms): 411 to 614 s each on 16 vCPUs (AMD EPYC)."]}